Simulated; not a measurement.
{"material": "Ru(0001) on CaF₂(111) (fluorite structure)", "family": "metal films on oxides and halides", "design": {"metal": "Ru(0001)", "substrate": "CaF2(111)"}, "interface": "Ru(0001) on CaF₂(111) (fluorite structure)", "metal_structure": "hcp", "model": "A clean film on a clean face, at 0 K. It is strained to a common cell with at least six of its atoms to a layer, and never to a smaller one or a multiple of that, even where the two lattices match, so it usually meets the face at many different sites. The work of adhesion is the work to part them, or twice the metal's surface energy if that is less. The contact angle follows from it by the Young–Dupré equation.", "method": "r²SCAN+rVV10 with PAW at 450 eV, in the DFT code. The learned potential PET-MAD searched for the face's reconstruction and the film's placing, and DFT relaxed the lowest that it found, with the ceramic's lower half held and the film's outer layers rigid. There is no dipole correction. Each material's crystal and surface energy, and an insulator's band edges, were calculated once beforehand, and aren't among this design's timed runs.", "check_against_measurements": {"summary": "The work of adhesion was compared with published wetting, mostly read at second hand (Harding 1970, Ogino 1973, Li 1992, Gladkikh 2015, and others). Nearly all is of liquid drops, whose works were divided by 0.78, the median ratio of the liquids' measured tensions to the calculated surface energies. On 46 pairs, changes were 0.73 J/m² off, against 0.84 for predicting none, but changes of substrate alone were no better than predicting none, and Fe, Co and Ni on silica came out about 1 J/m² too low. So the least change is supported only for a change of metal. A single contact angle, fitted to all pairs, does better, at 0.60. Pairs that reacted in the laboratory were left out, though some are allowed here, such as Ti on MgO. The angle was not scored, and the height and the barrier are unchecked. Three pairs that were found later, on Y₂O₃ and BaTiO₃, were missed by 0.4 to 0.6 J/m², and leave those figures nearly as they are. Only 16 of the listed crystals were compared, so the rest are unchecked, as are films of Sb, Bi and compounds.", "properties": {"work of adhesion": {"bar": "missed, with an error in a change of 0.73 J/m² where at most 0.45 was allowed, and 73% of signs right where 80% were needed", "least_change_taken_as_resolved": "0.8 J/m²"}}, "failed": {"a work of adhesion's change between two substrates": "an error in a change of 0.68 J/m², against a bar of 0.45 and 0.60 for predicting no change"}}, "known_limit": "The work to part is the strained film's, while the metal's surface energy is the unstrained one. The contact angle, the cap on the work of adhesion and any interface energy therefore mix the two, and may be biased where the strain changes the film's area by over 5%, as it does in this cell. The size of that bias wasn't calculated.", "work_of_adhesion_J_per_m2": 0.59, "work_to_part_J_per_m2": 0.59, "work_to_part_before_sides_relax_J_per_m2": 0.68, "work_to_part_by_PET_MAD_J_per_m2": 0.4, "contact_angle_degrees": 145, "metal_surface_energy_J_per_m2": 3.24, "ceramic_surface_energy_mean_of_both_faces_J_per_m2": 0.6, "first_layer_above_highest_ceramic_atom_angstrom": 2.37, "first_layer_to_nearest_ceramic_atom": {"Ru–F": {"least_angstrom": 2.27, "mean_angstrom": 2.76}, "Ru–Ca": {"least_angstrom": 3.28, "mean_angstrom": 3.49}}, "area_angstrom2": 88.9, "film_principal_strains": [0.0426, 0.0425], "angle_as_laid_between_film_shortest_in_plane_bond_and_face_shortest_repeat_degrees": 5.2, "k_mesh": [3, 3, 1], "electron_barrier_with_HSE06_edges_eV": 3.52, "ceramic_HSE06_gap_on_its_mesh_eV": 9.53, "barrier_range_over_the_middle_atoms_eV": 0.12, "barrier_definition": "The bulk's HSE06 conduction edge, lined up on the electrostatic potential at the slab's middle atoms, less the slab's r²SCAN+rVV10 Fermi level. The range is the span of those atoms' line-ups. That span is between single sites of a thin, relaxed slab, and isn't the mean's error. In 101 test designs the innermost atoms alone moved the mean by at most about 0.25 eV.", "bulk_HSE06_and_r2SCAN_edges_seconds_on_16_CPUs": 4, "structure_relaxed_by_PET_MAD": {"cell_angstrom": [[-9.574, 3.317, 0.0], [-7.66, -6.633, 0.0], [0.0, 0.0, 27.531]], "elements": ["F", "F", "F", "F", "F", "F", "F", "Ca", "Ca", "Ca", "Ca", "Ca", "Ca", "Ca", "F", "F", "F", "F", "F", "F", "F", "F", "F", "F", "F", "F", "F", "F", "Ca", "Ca", "Ca", "Ca", "Ca", "Ca", "Ca", "F", "F", "F", "F", "F", "F", "F", "F", "F", "F", "F", "F", "F", "F", "Ca", "Ca", "Ca", "Ca", "Ca", "Ca", "Ca", "F", "F", "F", "F", "F", "F", "F", "Ru", "Ru", "Ru", "Ru", "Ru", "Ru", "Ru", "Ru", "Ru", "Ru", "Ru", "Ru", "Ru", "Ru", "Ru", "Ru", "Ru", "Ru", "Ru", "Ru", "Ru", "Ru", "Ru", "Ru", "Ru", "Ru", "Ru", "Ru", "Ru", "Ru", "Ru", "Ru", "Ru", "Ru", "Ru", "Ru", "Ru", "Ru", "Ru", "Ru", "Ru", "Ru", "Ru", "Ru", "Ru", "Ru", "Ru", "Ru", "Ru", "Ru", "Ru", "Ru"], "positions_angstrom": [[-9.57, -1.105, 5.5], [-7.655, 2.212, 5.5], [-5.74, -1.105, 5.5], [-11.485, -4.422, 5.5], [-1.91, -1.105, 5.5], [-7.655, -4.422, 5.5], [-13.4, -1.105, 5.5], [-11.488, -2.213, 6.313], [-9.573, 1.104, 6.313], [-7.658, -2.213, 6.313], [-5.743, 1.104, 6.313], [-3.828, -2.213, 6.313], [-9.573, -5.53, 6.313], [-15.318, -2.213, 6.313], [-13.402, -3.317, 7.116], [-11.487, -0.0, 7.116], [-9.572, -3.317, 7.116], [-7.657, -0.0, 7.116], [-5.742, -3.317, 7.116], [-3.827, -0.0, 7.116], [-17.232, -3.317, 7.116], [-11.489, -2.211, 8.659], [-9.574, 1.105, 8.659], [-7.659, -2.211, 8.659], [-5.744, 1.105, 8.659], [-3.829, -2.211, 8.659], [-9.574, -5.528, 8.659], [-15.319, -2.211, 8.659], [-13.404, -3.317, 9.454], [-11.489, 0.0, 9.454], [-9.574, -3.317, 9.454], [-7.66, 0.0, 9.454], [-5.745, -3.317, 9.454], [-3.83, 0.0, 9.454], [0.0, 0.0, 9.454], [-9.591, -1.091, 10.284], [-7.647, 2.237, 10.332], [-5.723, -1.098, 10.284], [-11.516, -4.423, 10.332], [-1.915, -1.106, 10.326], [-7.664, -4.444, 10.284], [-13.386, -1.129, 10.332], [-13.403, -3.318, 11.986], [-11.504, 0.033, 11.916], [-9.572, -3.302, 11.815], [-7.647, -0.008, 11.814], [-5.757, -3.326, 11.814], [-3.792, -0.002, 11.915], [-9.596, 3.284, 11.917], [-9.548, -1.101, 12.581], [-7.66, 2.196, 12.652], [-5.753, -1.132, 12.581], [-11.476, -4.418, 12.652], [-1.917, -1.107, 12.681], [-7.677, -4.405, 12.581], [-13.414, -1.1, 12.653], [-11.344, -2.176, 13.481], [-9.463, 1.006, 13.481], [-7.657, -2.212, 13.429], [-5.785, 0.962, 13.478], [-3.968, -2.258, 13.476], [-9.544, -5.386, 13.478], [-15.422, -2.108, 13.478], [-7.66, -2.21, 15.648], [-10.553, -1.985, 15.716], [-12.108, -4.229, 15.871], [-13.675, -6.455, 15.716], [-13.262, -1.739, 15.871], [-14.84, -3.982, 15.87], [-16.535, -6.224, 15.712], [-15.986, -1.516, 15.715], [-17.666, -3.745, 15.823], [-19.303, -6.046, 15.824], [-18.897, -1.262, 15.711], [-20.476, -3.48, 15.825], [-14.355, 0.848, 15.712], [-15.174, -7.234, 17.701], [-10.278, -0.369, 17.761], [-11.892, -2.624, 17.838], [-13.556, -4.968, 17.838], [-13.129, -0.062, 17.812], [-14.757, -2.355, 17.839], [-16.356, -4.705, 17.812], [-15.908, 0.178, 17.7], [-17.516, -2.087, 17.761], [-19.145, -4.422, 17.819], [-9.122, -2.895, 17.699], [-10.719, -5.181, 17.811], [-21.983, -4.178, 17.763], [-7.657, -2.212, 19.903], [-10.455, -1.957, 19.903], [-12.076, -4.253, 19.903], [-13.696, -6.549, 19.903], [-13.254, -1.702, 19.903], [-14.874, -3.998, 19.903], [-16.495, -6.294, 19.903], [-16.053, -1.447, 19.903], [-17.673, -3.743, 19.903], [-19.293, -6.039, 19.903], [-18.851, -1.192, 19.903], [-20.472, -3.488, 19.903], [-14.432, 0.85, 19.903], [-15.169, -7.23, 22.031], [-10.308, -0.341, 22.031], [-11.928, -2.637, 22.031], [-13.549, -4.934, 22.031], [-13.107, -0.086, 22.031], [-14.727, -2.382, 22.031], [-16.347, -4.678, 22.031], [-15.906, 0.169, 22.031], [-17.526, -2.127, 22.031], [-19.146, -4.423, 22.031], [-9.13, -2.892, 22.031], [-10.75, -5.189, 22.031], [-21.945, -4.168, 22.031]]}, "structure_relaxed_by_DFT": {"cell_angstrom": [[-9.574, 3.317, 0.0], [-7.66, -6.633, 0.0], [0.0, 0.0, 27.531]], "elements": ["F", "F", "F", "F", "F", "F", "F", "Ca", "Ca", "Ca", "Ca", "Ca", "Ca", "Ca", "F", "F", "F", "F", "F", "F", "F", "F", "F", "F", "F", "F", "F", "F", "Ca", "Ca", "Ca", "Ca", "Ca", "Ca", "Ca", "F", "F", "F", "F", "F", "F", "F", "F", "F", "F", "F", "F", "F", "F", "Ca", "Ca", "Ca", "Ca", "Ca", "Ca", "Ca", "F", "F", "F", "F", "F", "F", "F", "Ru", "Ru", "Ru", "Ru", "Ru", "Ru", "Ru", "Ru", "Ru", "Ru", "Ru", "Ru", "Ru", "Ru", "Ru", "Ru", "Ru", "Ru", "Ru", "Ru", "Ru", "Ru", "Ru", "Ru", "Ru", "Ru", "Ru", "Ru", "Ru", "Ru", "Ru", "Ru", "Ru", "Ru", "Ru", "Ru", "Ru", "Ru", "Ru", "Ru", "Ru", "Ru", "Ru", "Ru", "Ru", "Ru", "Ru", "Ru", "Ru", "Ru", "Ru", "Ru"], "positions_angstrom": [[-9.57, -1.105, 5.5], [-7.655, 2.212, 5.5], [-5.74, -1.105, 5.5], [-11.485, -4.422, 5.5], [-1.91, -1.105, 5.5], [-7.655, -4.422, 5.5], [-13.4, -1.105, 5.5], [-11.488, -2.213, 6.313], [-9.573, 1.104, 6.313], [-7.658, -2.213, 6.313], [-5.743, 1.104, 6.313], [-3.828, -2.213, 6.313], [-9.573, -5.53, 6.313], [-15.318, -2.213, 6.313], [-13.402, -3.317, 7.116], [-11.487, -0.0, 7.116], [-9.572, -3.317, 7.116], [-7.657, -0.0, 7.116], [-5.742, -3.317, 7.116], [-3.827, -0.0, 7.116], [-17.232, -3.317, 7.116], [-11.489, -2.211, 8.659], [-9.574, 1.105, 8.659], [-7.659, -2.211, 8.659], [-5.744, 1.105, 8.659], [-3.829, -2.211, 8.659], [-9.574, -5.528, 8.659], [-15.319, -2.211, 8.659], [-13.404, -3.317, 9.454], [-11.489, 0.0, 9.454], [-9.574, -3.317, 9.454], [-7.66, 0.0, 9.454], [-5.745, -3.317, 9.454], [-3.83, 0.0, 9.454], [0.0, 0.0, 9.454], [-9.586, -1.096, 10.233], [-7.653, 2.223, 10.267], [-5.73, -1.101, 10.233], [-11.504, -4.423, 10.267], [-1.915, -1.106, 10.255], [-7.662, -4.438, 10.233], [-13.397, -1.118, 10.267], [-13.405, -3.317, 11.869], [-11.502, 0.031, 11.83], [-9.563, -3.301, 11.763], [-7.652, -0.019, 11.763], [-5.765, -3.316, 11.763], [-3.796, -0.006, 11.83], [-9.596, 3.289, 11.831], [-9.55, -1.1, 12.553], [-7.656, 2.205, 12.614], [-5.752, -1.13, 12.553], [-11.488, -4.416, 12.614], [-1.915, -1.106, 12.616], [-7.677, -4.404, 12.553], [-13.412, -1.108, 12.614], [-11.364, -2.179, 13.366], [-9.488, 1.029, 13.383], [-7.66, -2.212, 13.388], [-5.779, 0.979, 13.366], [-3.94, -2.25, 13.383], [-9.553, -5.415, 13.383], [-15.412, -2.118, 13.368], [-7.658, -2.212, 15.661], [-10.541, -1.978, 15.718], [-12.12, -4.224, 15.827], [-13.672, -6.467, 15.718], [-13.26, -1.755, 15.827], [-14.828, -3.976, 15.826], [-16.531, -6.228, 15.715], [-15.994, -1.511, 15.717], [-17.668, -3.752, 15.791], [-19.305, -6.041, 15.792], [-18.894, -1.256, 15.714], [-20.469, -3.479, 15.791], [-14.358, 0.845, 15.714], [-15.175, -7.236, 17.684], [-10.299, -0.355, 17.73], [-11.912, -2.63, 17.78], [-13.552, -4.953, 17.78], [-13.118, -0.077, 17.768], [-14.744, -2.372, 17.78], [-16.352, -4.692, 17.768], [-15.909, 0.175, 17.684], [-17.521, -2.113, 17.729], [-19.147, -4.424, 17.77], [-9.124, -2.895, 17.684], [-10.739, -5.186, 17.768], [-21.962, -4.171, 17.73], [-7.658, -2.213, 19.814], [-10.456, -1.958, 19.814], [-12.077, -4.254, 19.814], [-13.697, -6.55, 19.814], [-13.255, -1.702, 19.814], [-14.876, -3.999, 19.814], [-16.496, -6.295, 19.814], [-16.054, -1.447, 19.814], [-17.674, -3.744, 19.814], [-19.294, -6.04, 19.814], [-18.853, -1.192, 19.814], [-20.473, -3.488, 19.814], [-14.434, 0.849, 19.814], [-15.17, -7.23, 21.942], [-10.309, -0.342, 21.942], [-11.93, -2.638, 21.942], [-13.55, -4.934, 21.942], [-13.108, -0.087, 21.942], [-14.728, -2.383, 21.942], [-16.349, -4.679, 21.942], [-15.907, 0.168, 21.942], [-17.527, -2.128, 21.942], [-19.147, -4.424, 21.942], [-9.131, -2.893, 21.942], [-10.751, -5.189, 21.942], [-21.946, -4.169, 21.942]]}, "run_times": ["search of a film's placings with PET-MAD (115 atoms): 56 s on 16 vCPUs (AMD EPYC).", "r²SCAN+rVV10 relaxation of a slab, 5 runs (52 to 115 atoms): 27 to 349 s each on 16 vCPUs (AMD EPYC, Intel Xeon).", "r²SCAN+rVV10 levels of a slab (115 atoms): 99 s on 16 vCPUs (AMD EPYC)."]}